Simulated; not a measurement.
{"formula": "Ti2Ru3Ga", "space_group": "P4/mmm", "property": "electric field gradients and quadrupole couplings", "method": {"name": "r²SCAN", "program": "dft", "known_error": "In our tests on 74 crystals, 83 quadrupole couplings of various elements lay typically 10% from the measured ones, and within 25% four times in five, though small ones can be far off."}, "notes": ["The gradients are for atoms at rest. Vzz is the tensor's principal value of largest size. A coupling is the size of eQVzz/h, for the isotope's tabulated quadrupole moment Q (Stone, IAEA, INDC(NDS)-0833, 2021). A site's number counts its element's sites in the structure's order."], "caution": "Some of these results are doubtful; see the notes after them.", "values": {"sites": {"Ti": {"Vzz_1e21_V_per_m2": 0.75, "asymmetry": 0.0, "isotope": "49Ti", "quadrupole_coupling_size_MHz": 4.49, "highest_NQR_line_MHz": 0.963}, "Ru1": {"Vzz_1e21_V_per_m2": null}, "Ru2": {"Vzz_1e21_V_per_m2": -5.1, "asymmetry": 0.0, "isotope": "101Ru", "quadrupole_coupling_size_MHz": 56.7, "highest_NQR_line_MHz": 17.0}, "Ga": {"Vzz_1e21_V_per_m2": -2.9, "asymmetry": 0.0, "Vzz_axis": "along c", "isotope": "69Ga", "quadrupole_coupling_size_MHz": 12.0, "highest_NQR_line_MHz": 5.99}}}, "structure": {"cell": {"a": 3.06, "c": 9.027}, "sites": [["Ti", "2g", 0, 0, 0.1721], ["Ru", "1c", 0.5, 0.5, 0], ["Ru", "2h", 0.5, 0.5, 0.3353], ["Ga", "1b", 0, 0, 0.5]], "relaxed_in": "r²SCAN", "starting_structure": "a calculated one from the Alexandria database"}, "ground_state": {"method": "r²SCAN", "program": "dft", "energy_above_hull_meV_per_atom": 22, "magnetic_order": "none"}, "notes_on_the_results": {"notes": ["In 10²¹ V/m², Vzz comes out as +0.5 (asymmetry 0.00) at Ru1. That isn't given as a value, since it changes much with the k-points.", "By Löwdin's projections, Ga's p orbital along the axis of Vzz holds 0.85 electrons, and the two across it 0.74 each on average. These counts move charge from anions to cations, so they compare only between sites with like neighbours, and to about 0.03 electron. In our tests an imbalance of under 0.2 electron followed the gradient poorly.", "At Ti and Ru2, a coarser mesh of k-points may change the gradient by up to a quarter, or by 0.04 × 10²¹ V/m² where it is small.", "The remaining notes are on the crystal's structure and ground state.", "The crystal lies 22 meV per atom above another structure of this formula, one built by analogy with a form of Ti₂Co₃Ga, in space group P-3m1."]}, "run_times": {"this_property": ["r²SCAN single point with electric field gradients (6 atoms, 4,704 k-points): 10 s on 16 vCPUs (AMD EPYC).", "r²SCAN single point with electric field gradients (6 atoms, 2,250 k-points): 20 s on 4 vCPUs (Intel Xeon).", "r²SCAN single point (6 atoms, 1,014 k-points): 29 s on 4 vCPUs (Intel Xeon).", "Together these used 5.9 vCPU-minutes."]}}